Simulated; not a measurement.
{"step": "Ru(tmm)(CO)3* → Ru(tmm)(CO)2* + CO*", "covered_by": "tmm*, 4 in the cell, or 2.4 a nm²", "abbreviations": {"tmm": "trimethylenemethane, C4H6"}, "face": "Ru(10-15)", "about": "Part of a network of reactions for the thermal atomic layer deposition of Ru on itself. The slab was cut from the crystal at rev-vdW-DF2's lattice (a = 2.711, c = 4.276 Å), and is 7.2 Å thick, with its lowest 50% of atoms held. It has narrow (0001) terraces, between steps of both close-packed sorts. In rev-vdW-DF2's tests of this slab with Cl, CO and an adatom, a finer k-mesh than the energies' moved an energy of adsorption by up to 0.01 eV (0.6%), a wider cell (where the site was the same) by 0.01 eV (0.6%), and more held layers by 0.13 eV (7.0%), where the percentages are of those energies' mean size.", "method": "Plane-wave PAW DFT in our DFT code. rev-vdW-DF2 made the structures and vibrations, from starts that learned potentials proposed, and r²SCAN+rVV10, optB88-vdW and RPBE are single points on those structures. optB88-vdW is close kin to rev-vdW-DF2, so their agreement shows little. RPBE has no dispersion, so it binds large fragments too weakly, to the slab and to each other. A star marks what is adsorbed. Energies are electronic, with no zero-point energy unless they say so. PET-MAD ran with D3 dispersion. The slab is Ru100, with its lowest 50 atoms held, in a cell of 1.69 nm² by 25 Å, with a dipole correction. Its k-mesh is 2×2 shifted for structures and 2×2 shifted for energies, which are extrapolated from a Gaussian smearing of 0.2 eV. Each energy had a search for lower electronic states. rev-vdW-DF2's also tested for a magnet, and the other methods have spin only where it found one. In a bond or a structure the slab's atoms are marked (s) and the layer's (l), and z is from the slab's highest atom under the layer alone. Atoms count as bonded within 1.22 times the sum of their covalent radii plus 0.1 Å, and hollows of different stacking aren't told apart. Wavenumbers are with the slab held still, so by the reduced mass the stretch of a bond to one of its atoms is too low, by up to about half where that atom is much the lighter. The layer is held still too, so the stretch of a heavy atom's bond to one of its light atoms can be several times too low. The layer's copies are spectators, and whatever the equation names is added to them. Every structure has that same count, which stay whole on the slab but are arranged anew, and its energy is taken against the layer alone, as its own search arranged it, which needn't be the lowest way. What is added can squeeze the spectators into the rest of a small cell, which can cost more than on a wide face at this coverage. Only a metal atom that is added, bare or in a complex, may bond to spectators, and not if one of its ligands is their like. Any other bond to one counts as another species, and so as another step. Whether such a layer would form, or last at a process's temperature, isn't tested here. Each reactant and product is at its lowest found, in a cell of its own with the whole layer. But Ru(tmm)(CO)3* was sought by landing the free molecule, so a lower form may lie behind a barrier. A path may pass through such a form, and the values still count from the given one.", "the_layer_alone_in_rev-vdW-DF2": {"copies_by_their_bonds": {"C to 1 Ru (×4)": 3, "C to 1 Ru (×3)": 1}}, "search": "The learned potential PET-MAD began 18 scans and 40 guesses with the bonds half made, tried tops in 96 further arrangements of the spectators, and refined the lowest. DFT tried 2 of its lowest paths, and a lower one may exist. Moves between sites, of the spectators too, are taken to be faster than the step.", "known_errors": ["Against 15 barriers of small molecules on Ru, Rh, Ir and NiAl, derived from measurements (three are those of functionals that match molecular beams, one of them RPBE), the mean absolute error was 0.41 eV (46% of the mean size) in rev-vdW-DF2, 0.50 (55%) in r²SCAN+rVV10, 0.35 (39%) in optB88-vdW and 0.16 (18%) in RPBE. On average rev-vdW-DF2 put the 7 from the gas 0.56 eV (77%) too low, the 5 splittings on the surface 0.29 eV (31%) too low and the 3 recombinations 0.28 eV (22%) too high. In rev-vdW-DF2, 29 differences between them of over 0.2 eV (0.87 on average) were 58% off, and 86% had the right sign. So rev-vdW-DF2 missed our pass mark (0.2 eV and 25%, with differences under 50% off and 85% right in sign). RPBE met it. Trends between faces are barely tested. No measured case had a halogen, a precursor or a large ligand, or was on Mo or a silicide.", "In all 26 whole reactions that were checked against tabulated enthalpies (of metal halides, carbonyls and RuO₄), all four methods put the way from the gaseous precursor to the film too far uphill, by a mean 1.6 to 1.9 eV a molecule (47% to 57% of the mean size). Their spread doesn't show this error, and how it's shared among the steps is unknown.", "That check is of clean faces. Among spectators only two values were checked, water's binding among O on Ru and CO's barrier to burning among O on Rh (with 0.44 of a layer, against the measured 0.5), and the mean absolute error was 0.18 eV (20% of the mean size) in rev-vdW-DF2, 0.33 (37%) in r²SCAN+rVV10, 0.18 (21%) in optB88-vdW and 0.27 (30%) in RPBE. These are too few for a pass.", "A lower arrangement may exist. A fragment that is no step's reactant has seldom had such a start.", "Of 161 random states and tops on covered faces, a search twice as long from another seed found one lower by over 0.1 eV for 29 (18%), by 1.12 eV at most, and only a higher one for 25. It found one for 1 of the 2 that had none.", "In 14 random cases with no spin in the narrower cells, VASP's r²SCAN+rVV10 gave the saddles' heights over their two ends within 0.008 eV of this program's on average (1.0% of their mean size), and 0.04 eV at worst."], "outcome": "The top is a saddle that was converged on DFT's forces, with a negative curvature along its mode. DFT relaxations from its two sides gave the structures before and after it. Those could stop at 0.05 eV/Å, so either may be a shelf and no true minimum.", "top_above_the_reactants_eV": {"covered": {"rev-vdW-DF2": 0.05, "r²SCAN+rVV10": 0.04, "optB88-vdW": 0.0, "RPBE": 0.0, "range": "0.05 eV, of values near zero (0.05 eV without RPBE)"}, "clean": {"rev-vdW-DF2": 0.14, "r²SCAN+rVV10": 0.13, "optB88-vdW": 0.16, "RPBE": 0.27}}, "top_above_the_free_molecule_eV": {"covered": {"rev-vdW-DF2": -3.23, "r²SCAN+rVV10": -3.88, "optB88-vdW": -2.94, "RPBE": 0.98, "range": "4.86 eV, 176% of their mean size (0.94 eV without RPBE)", "signs": "differ, but only by RPBE's"}, "clean": {"rev-vdW-DF2": -4.63, "r²SCAN+rVV10": -5.29, "optB88-vdW": -4.43, "RPBE": -1.97}}, "rise_of_the_top_from_the_clean_face_eV": {"rev-vdW-DF2": 1.4, "r²SCAN+rVV10": 1.42, "optB88-vdW": 1.49, "RPBE": 2.94, "range": "1.54 eV, 85% of their mean size (0.09 eV without RPBE)", "signs": "agree"}, "entrance": "PET-MAD pressed the molecule through the layer onto the slab and lifted it off in several ways, and DFT relaxed only the highest point of the lowest one or two, with the height of its centre held and springs that keep its bonds from stretching far, which can raise it. A point whose layer then moved by over 0.8 Å is passed over, so the easiest way in may be lower. It lay 4.9 Å from the slab, and at -0.27 eV against the free molecule in rev-vdW-DF2. So no clear barrier over the gas was seen, but the potential may hide one further in. The layer moved by up to 0.4 Å in that relaxation, so a point further in may lie higher.", "rates": {"about": "By transition-state theory, at kT/h over the highest in free energy of the top and the two sides, with no tunnelling, diffusion or count of equivalent paths. Where two fragments meet, a constant is per site, and is to be multiplied by both coverages. The adsorbate's atoms vibrate harmonically on a rigid slab, with imaginary modes and those under 50 cm⁻¹ raised to that, which understates the entropy of what is loosely bound. They leave out the layer's own vibrations and the entropy of its arrangements. The products apart have no energy here, so no rise to them is counted.", "°C": [200, 300, 400], "forward": {"rev-vdW-DF2_zero_point_change_to_the_top_eV": -0.01, "rev-vdW-DF2_prefactor_over_the_top_at_300_°C_per_s": "6.7e+12", "log10_rate_constant_per_s": {"rev-vdW-DF2": [12.4, 12.5, 12.6], "r²SCAN+rVV10": [12.5, 12.6, 12.6], "optB88-vdW": [12.8, 12.9, 12.9], "RPBE": [12.9, 12.9, 12.9], "range": [0.5, 0.4, 0.3], "range_without_RPBE": [0.4, 0.4, 0.3]}}, "from_the_gas": {"about": "Of an ideal gas that is trapped at every collision, and then either leaves or takes this step, on 15 sites a nm². It assumes a free way to where the path begins, which may be a ready hole in the layer, so the real chance may be orders of magnitude lower.", "collisions_per_site_and_s_at_10_Pa": [5200.0, 4700.0, 4400.0], "log10_chance_per_collision_if_the_way_in_is_free": {"rev-vdW-DF2": [0.0, 0.0, 0.0], "r²SCAN+rVV10": [0.0, 0.0, 0.0], "optB88-vdW": [0.0, 0.0, 0.0], "RPBE": [-17.6, -15.9, -14.6], "range": [17.6, 15.9, 14.6], "range_without_RPBE": [0.0, 0.0, 0.0]}}}, "in_rev-vdW-DF2": {"apart": {"Ru(tmm)(CO)3*": "Ru to 5 Ru; C to 1 Ru (×3); C to 2 Ru; O to 1 Ru; C to 4 Ru"}, "along_the_path": {"before": {"eV_against_the_top_on_the_structures_mesh": -0.05, "parting_Ru1–O17_Å": 2.33, "bonded": "Ru to 5 Ru; C to 1 Ru (×3); C to 2 Ru; O to 1 Ru; C to 4 Ru"}, "top": {"eV_against_the_top_on_the_structures_mesh": 0.0, "parting_Ru1–O17_Å": 2.46, "bonded": "Ru to 5 Ru; C to 1 Ru (×3); C to 2 Ru; O to 1 Ru; C to 3 Ru"}, "after": {"eV_against_the_top_on_the_structures_mesh": -0.33, "parting_Ru1–O17_Å": 4.37, "bonded": "Ru to 5 Ru; C to 1 Ru (×3); C to 2 Ru (×2); O to 1 Ru"}}, "at_the_top": {"bonds_to_the_slab_Å": {"Ru1–Ru(s)": [2.61, 2.66, 2.71, 2.75, 2.86], "C6–Ru(s)": [2.16], "C9–Ru(s)": [2.16], "C12–Ru(s)": [2.02, 2.45], "O13–Ru(s)": [2.21], "C14–Ru(s)": [2.12], "C16–Ru(s)": [2.04, 2.12, 2.51]}, "own_bonds_Å": {"Ru1–C2": 2.17, "C2–C5": 1.44, "C5–C6": 1.45, "C5–C9": 1.46, "Ru1–C12": 1.94, "C12–O13": 1.25, "Ru1–C14": 2.03, "C14–O15": 1.19, "C16–O17": 1.24}, "bader_charge_e": -1.59, "bader_charges_e": {"Ru1": 0.52, "C2": -0.14, "C5": -0.06, "C6": -0.16, "C9": -0.16, "C12": 0.49, "O13": -1.11, "C14": 0.74, "O15": -1.12, "C16": 0.46, "O17": -1.13}, "work_function_eV": {"the_layer_alone": 4.22, "with_it": 4.38}, "wavenumbers_cm-1": "101i 84 115 136 152 160 174 183 199 201 217 262 302 335 342 346 354 369 390 394 421 441 454 458 483 559 601 659 697 740 850 894 916 974 985 1013 1051 1287 1321 1400 1416 1426 1431 1441 1749 2967 2991 3005 3058 3068 3084", "to_the_nearest_spectators_Å": ["H8–H(l) 1.62", "H10–H(l) 1.69", "O15–H(l) 2.18"], "structure_Å": "Ru1 0.00 0.00 0.67; C2 0.54 0.55 2.70; H3 -0.19 1.27 3.09; H4 0.61 -0.38 3.27; C5 1.78 1.08 2.19; C6 2.92 0.20 1.96; H7 2.83 -0.79 2.42; H8 3.86 0.69 2.19; C9 2.00 2.49 1.90; H10 1.40 3.18 2.51; H11 3.06 2.78 1.92; C12 -1.20 1.50 0.39; O13 -2.19 1.96 0.99; C14 -1.72 -0.78 1.42; O15 -2.29 -0.85 2.45; C16 1.88 -2.29 0.29; O17 1.08 -2.14 1.23; Ru(s) -0.68 1.37 -1.56; Ru(s) 0.65 -1.04 -1.64; Ru(s) -2.08 -0.99 -0.66; Ru(s) 1.30 2.41 -0.14; Ru(s) 2.62 0.07 -0.17; Ru(s) -3.32 1.51 -0.85; Ru(s) 1.87 -3.40 -1.51; Ru(s) 3.85 -2.33 -0.19; H(l) 5.34 0.34 1.62; H(l) -0.20 3.65 2.25; H(l) -3.24 -2.81 2.58"}}, "notes": ["On the clean face, the saddle's mode hardly changes the reacting Ru–O distance, so it's mainly another motion, such as a turn, a slide or an approach to the slab.", "In RPBE the reactant lies above the free molecule at this structure, so barriers and rates from that state mean little there."], "doubts": ["Some of these results are doubtful; see the notes after them."], "notes_on_the_results": {"doubts": ["Ru(tmm)(CO)3* has a ligand that touches its Ru only by another atom than the usual C, which is 2.73 Å away.", "On PET-MAD 10 of 64 starts of Ru(tmm)(CO)3* on the clean face broke up, so it may split as it lands. Its state is only the lowest that stayed whole."]}, "run_times": ["a search for a fragment's layers with the learned potential PET-MAD (200 atoms): 4,009 s on 16 vCPUs (Intel Xeon).", "anneals by molecular dynamics, and relaxations with a learned potential, and not DFT (140 atoms): 66 s on one shared H100.", "relaxations with a learned potential, and not DFT (140 atoms): 1 s on one shared H100.", "rev-vdW-DF2 relaxation of a slab in our DFT code, 4 runs (140 atoms): 264 to 393 s each on 16 vCPUs (AMD EPYC, Intel Xeon).", "rev-vdW-DF2 single point on a slab in our DFT code, with a search for lower electronic states, 3 runs (140 to 157 atoms): 64 to 707 s each on 16 vCPUs (AMD EPYC).", "a search for a fragment's poses with the learned potential PET-MAD (117 atoms): 899 s on 16 vCPUs (AMD EPYC).", "a search for a step's saddles with the learned potential PET-MAD, 2 runs (117 to 157 atoms): 1,030 to 2,543 s each on 16 vCPUs (AMD EPYC).", "a search for a fragment's poses among spectators with the learned potential PET-MAD (157 atoms): 2,025 s on 16 vCPUs (Intel Xeon).", "rev-vdW-DF2 search for a saddle and its ends in our DFT code, with the learned potential PET-MAD choosing the steps (157 atoms): 3,060 s on 16 vCPUs (Intel Xeon).", "r²SCAN+rVV10 single point on a slab in our DFT code, with a search for lower electronic states, 2 runs (140 to 157 atoms): 327 to 376 s each on 16 vCPUs (AMD EPYC).", "optB88-vdW single point on a slab in our DFT code, with a search for lower electronic states, 2 runs (140 to 157 atoms): 80 to 259 s each on 16 vCPUs (AMD EPYC, Intel Xeon).", "RPBE single point on a slab in our DFT code, with a search for lower electronic states, 2 runs (140 to 157 atoms): 62 to 63 s each on 16 vCPUs (AMD EPYC).", "rev-vdW-DF2 force constants of an adsorbate by finite differences in our DFT code, 3 runs (157 atoms): 1,381 to 4,786 s each on 16 vCPUs (AMD EPYC, Intel Xeon)."]}